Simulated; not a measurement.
{"formula": "FePO4", "space_group": "P6_422", "property": "relaxed structure and formation energy", "method": {"name": "r²SCAN+U (U = 2.5 eV on Fe)", "program": "dft", "known_error": "On oxides and halides with a U in our tests, it missed measured formation enthalpies by 0.03 eV per atom and volumes by 1% on average. Its competing phases and elements may have used one too. Put on one zero, their energies agreed within 0.13 meV per atom in nine of ten, but about one magnetic run in fifty ended in another state."}, "notes": ["A learned potential took the relaxation's first steps, and DFT finished it. No distortion of lower symmetry was looked for, except any that an order of spins or orbitals brings, so the crystal may be unstable against one.", "The hull is built from a list of measured and predicted phases of these elements, in the same method. Most of those were relaxed by a learned potential and then loosely by DFT, which in a few left the potential's cell as it was.", "The energies of the metals with a U, and of O₂, F₂ and Cl₂, each have a shift that is fitted to measured formation enthalpies.", "The formation energy is relative to Fe's fitted energy, black P (measured enthalpies usually start from red P or else from white P, which lies higher) and O₂'s fitted energy.", "A real form can lie above another if it is made at high pressure or temperature. DFT can also misrank two forms, as r²SCAN puts rutile above anatase, and hcp Co above bcc.", "Its gap is called direct or indirect in the zone of the magnetic cell, which is twice as large as the crystal's primitive cell and folds its bands.", "In our tests on oxides, the gap in r²SCAN with a U missed measured ones by 0.5 eV on average, and was about as often too wide as too narrow.", "r²SCAN+U can choose the wrong magnetic order, or give one to a crystal that really has none."], "caution": "Some of these results are doubtful; see the notes after them.", "structure": {"cell": {"a": 5.327, "c": 11.759}, "sites": [["Fe", "3c", 0.5, 0, 0], ["P", "3d", 0.5, 0, 0.5], ["O", "12k", 0.1867, 0.4225, 0.7589]], "relaxed_in": "r²SCAN+U (U = 2.5 eV on Fe)", "before_relaxation": {"source": "a calculated one from the Materials Project", "space_group": "P6_422", "cell": {"a": 5.314, "c": 11.711}, "sites": [["Fe", "3c", 0.5, 0, 0], ["P", "3d", 0.5, 0, 0.5], ["O", "12k", 0.1868, 0.4228, 0.7586]]}}, "values": {"formation_energy_eV_per_atom": -2.158, "energy_above_hull_meV_per_atom": 39, "band_gap_eV": 3.0, "gap_is_direct": false, "least_direct_gap_eV": 3.02, "density_g_per_cm3": 2.6, "volume_Å3_per_atom": 16.05, "magnetic_order": "antiferromagnetic", "kind_of_order_is_decided_in_this_method": true, "net_moment_μB_per_formula_unit": 0.0, "dimensions_of_bonding": 3, "is_polar": false, "nearest_neighbours_Å": {"P–O": 1.53, "Fe–O": 1.86}, "neighbours": {"Fe": "4 O at 1.86 Å [FeO₄ tetrahedron]", "P": "4 O at 1.53 Å", "O": "1 P at 1.53 Å and 1 Fe at 1.86 Å (P–O–Fe 155°)"}, "lowest_mixture_of_other_formulas": [{"formula": "Fe4(P2O7)3", "space_group": "P2_1/c", "share_of_atoms": 0.646, "formation_energy_eV_per_atom": -2.243, "structure_is_from": "the Materials Project"}, {"formula": "Fe4O3(PO4)2", "space_group": "P-1", "share_of_atoms": 0.354, "formation_energy_eV_per_atom": -2.043, "structure_is_by_analogy": true}], "energy_above_that_mixture_meV_per_atom": 14}, "measured": ["The measured melting point is 1481 K, by determining the liquidus (Zhang et al., Journal of the American Ceramic Society, 2011).", "Measured on FePO4 (phase not stated): density 3.04 g/cm³.", "Measured on FePO4 (α, trigonal, P3121): density 3.02 g/cm³.", "Measured on FePO4 (heterosite, Pnma): formation enthalpy -299.6 kcal/mol.", "Measured on FePO4 (P3121): volume 13.73 Å³/atom (diffraction).", "Measured on FePO4 (P3121): volume 13.94 Å³/atom (diffraction).", "Measured on FePO4 (P3121): volume 13.62 Å³/atom (173 K, diffraction)."], "notes_on_the_results": {"notes": ["Through its 4 O, Fe shares corners with 4 P. Through its 4 O, P shares corners with 4 Fe.", "The crystal lies 39 meV per atom above another structure of this formula, one from the Materials Project in space group P-1. That structure has a formation energy of −2.197 eV per atom and 13.0 Å³ per atom, and is listed with 12 atoms in its primitive cell. On its own mesh of k-points, that structure's gap is 2.9 eV in r²SCAN+U (a full calculation may find another magnetic order, and a gap that differs by about 1 eV).", "Another structure of this formula, a measured one (COD 1518115) in space group P3_121, lies 23 meV per atom below the crystal.", "The relaxed crystal is itself among the listed phases, one from the Materials Project, and the Materials Project or the COD lists a sample in its space group.", "Occupations of the d shells' natural orbitals, out of 1 for each spin, with U = 2.5 eV on Fe: Fe, majority 0.99 × 5 and minority 0.21, 0.17, 0.14 × 2, 0.13."]}, "run_times": {"relaxation_and_ground_state": ["r²SCAN+U single point, 7 runs (spin-polarised): from 21 s (36 atoms, 25 k-points, light settings) to 32 s (18 atoms, 50 k-points, light settings) on 4 vCPUs (AMD EPYC), summing to 3.0 min.", "r²SCAN+U single point, 4 runs (spin-polarised): from 14 s (18 atoms, 196 k-points) to 30 s (36 atoms, 36 k-points, light settings) on 16 vCPUs (AMD EPYC), summing to 95 s.", "r²SCAN+U relaxation (18 atoms, 50 k-points, spin-polarised, 4 steps): 14 s on 16 vCPUs (AMD EPYC).", "r²SCAN+U single point (18 atoms, 50 k-points, light settings): 14 s on 4 vCPUs (AMD EPYC).", "r²SCAN+U single point with band energies, 2 runs (36 atoms, 98 k-points, spin-polarised): 31 s (bands at 8 k-points) and 56 s (bands at 25 k-points) on 16 vCPUs (AMD EPYC).", "Together these used 65 vCPU-minutes."]}}